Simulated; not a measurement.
{"formula": "Ti6TaAl3", "space_group": "P2_1/m", "property": "relaxed structure and formation energy", "method": {"name": "r²SCAN", "program": "dft", "known_error": "On alloys and other crystals with few anions or none in our tests, it missed measured formation enthalpies by 0.05 eV per atom and volumes by 1.5% on average. Its competing phases and elements may have used any of our builds. Put on one zero, their energies agreed within 0.13 meV per atom in nine of ten, but about one magnetic run in fifty ended in another state."}, "notes": ["A learned potential took the relaxation's first steps, and DFT finished it. No distortion of lower symmetry was looked for, except any that an order of spins or orbitals brings, so the crystal may be unstable against one.", "The values with spin–orbit coupling rest on a further run, with no atom moved and the spins started along c. All the others leave it out.", "The hull is built from a list of measured and predicted phases of these elements, in the same method. Most of those were relaxed by a learned potential and then loosely by DFT, which in a few left the potential's cell as it was.", "In our tests the cohesive energies of 22 transition metals missed by 0.4 eV per atom on average, and a compound carries its elements' errors in proportion.", "The states at the Fermi level are averaged over about 0.1 eV.", "A label such as Ti1 counts that element's sites, in the structure's order.", "The formation energy is relative to ω-Ti (lower in r²SCAN than its usual form), bcc Ta and fcc Al.", "Our list of phases has no other structure of this formula, so none was compared.", "r²SCAN can give a metal moments that are too large, or that the real one lacks, and can choose the wrong order."], "caution": "Some of these results are doubtful; see the notes after them.", "values": {"formation_energy_eV_per_atom": -0.27, "energy_above_hull_meV_per_atom": 57, "cohesive_energy_eV_per_atom": 4.95, "band_gap_eV": 0.0, "states_at_fermi_level_per_eV_per_atom": 0.82, "unenhanced_sommerfeld_coefficient_mJ_per_K2_per_mol_of_atoms": 1.94, "density_g_per_cm3": 5.45, "volume_Å3_per_atom": 16.72, "magnetic_order": "antiferromagnetic", "kind_of_order_is_decided_in_this_method": true, "net_moment_μB_per_formula_unit": 0.0, "formation_energy_with_spin_orbit_eV_per_atom": -0.271, "band_gap_with_spin_orbit_eV": 0.0, "states_at_fermi_level_with_spin_orbit_per_eV_per_atom": 0.83, "dimensions_of_bonding": 3, "is_polar": false, "nearest_neighbours_Å": {"Ti–Al": 2.75, "Ti–Ta": 2.77, "Ti–Ti": 2.78}, "neighbours": {"Ti1": "7 Al at 2.78 to 2.96 Å and 5 Ti at 2.86 to 3.00 Å [anticuboctahedron]", "Ti2 and Ti5": "4 Al at 2.75 to 2.91 Å, 3 Ta at 2.78 to 2.90 Å and 5 Ti at 2.81 to 3.08 Å [anticuboctahedron]", "Ti3": "8 Ti at 2.78 to 2.90 Å, 4 Al (2 at 2.95, 1 at 2.98 and 1 at 3.09 Å) and 2 Ta at 3.57 Å", "Ti4": "4 Al (2 at 2.77, 1 at 2.78 and 1 at 2.85 Å), 1 Ta at 2.78 Å and 7 Ti at 2.78 to 3.26 Å [anticuboctahedron]", "Ti6": "1 Ta at 2.77 Å, 5 Al (2 at 2.77 and 3 at 2.78 Å) and 6 Ti (2 at 2.88, 3 at 3.00 and 1 at 3.26 Å)", "Ta": "10 Ti (8 at 2.77 to 2.90 and 2 at 3.57 Å), 2 Al at 3.05 and 3.06 Å and 2 Ta at 3.11 Å", "Al1": "8 Ti at 2.75 to 2.84 Å, 3 Al (2 at 2.94 and 1 at 3.03 Å) and 1 Ta at 3.05 Å [anticuboctahedron]", "Al2": "11 Ti at 2.77 to 2.98 Å and 1 Al at 3.03 Å [anticuboctahedron]", "Al3": "9 Ti at 2.76 to 3.09 Å, 2 Al at 2.94 Å and 1 Ta at 3.06 Å [anticuboctahedron]"}, "lowest_mixture_of_other_formulas": [{"formula": "Ti3Al", "space_group": "P6_3/mmc", "share_of_atoms": 0.6, "formation_energy_eV_per_atom": -0.296, "structure_is_from": "the Materials Project"}, {"formula": "TiTaAl", "space_group": "P6_3/mmc", "share_of_atoms": 0.3, "formation_energy_eV_per_atom": -0.349, "structure_is_by_analogy": true}, {"formula": "TiAl", "space_group": "P4/mmm", "share_of_atoms": 0.1, "formation_energy_eV_per_atom": -0.444, "structure_is_from": "the Materials Project"}], "energy_above_that_mixture_meV_per_atom": 57}, "structure": {"cell": {"a": 7.76, "b": 4.629, "c": 9.953, "beta": 110.71}, "sites": [["Ti", "2e", 0.0437, 0.25, 0.4214], ["Ti", "2e", 0.2454, 0.25, 0.0186], ["Ti", "2e", 0.3508, 0.25, 0.3196], ["Ti", "2e", 0.4187, 0.25, 0.6137], ["Ti", "2e", 0.6509, 0.25, 0.2228], ["Ti", "2e", 0.8477, 0.25, 0.8283], ["Ta", "2e", 0.5438, 0.25, 0.9127], ["Al", "2e", 0.1364, 0.25, 0.724], ["Al", "2e", 0.735, 0.25, 0.5314], ["Al", "2e", 0.9411, 0.25, 0.1239]], "relaxed_in": "r²SCAN", "before_relaxation": {"source": "a calculated one from the Alexandria database", "space_group": "P2_1/m", "cell": {"a": 7.758, "b": 4.648, "c": 9.998, "beta": 111.84}, "sites": [["Ti", "2e", 0.0472, 0.25, 0.4264], ["Ti", "2e", 0.2438, 0.25, 0.0237], ["Ti", "2e", 0.3542, 0.25, 0.3302], ["Ti", "2e", 0.4211, 0.25, 0.6199], ["Ti", "2e", 0.6539, 0.25, 0.2293], ["Ti", "2e", 0.8443, 0.25, 0.8306], ["Ta", "2e", 0.5408, 0.25, 0.919], ["Al", "2e", 0.1316, 0.25, 0.7265], ["Al", "2e", 0.7346, 0.25, 0.5329], ["Al", "2e", 0.9426, 0.25, 0.1285]]}}, "notes_on_the_results": {"notes": ["Against the structure on which the magnetic orders were first compared, the lowest one's relaxation strains the crystal by up to 1.7% and shifts atoms by up to 0.09 Å."]}, "run_times": {"relaxation_and_ground_state": ["The learned potential PET-MAD, first guess at the structure, which DFT may not use (20 atoms): 11 s on 4 vCPUs (AMD EPYC).", "r²SCAN single point (20 atoms, 36 k-points, spin-polarised): 2.2 min on 4 vCPUs (Intel Xeon).", "r²SCAN relaxation, 2 runs (spin-polarised): 65 s (40 atoms, 70 k-points, 8 steps) and 2.6 min (20 atoms, 120 k-points, 9 steps) on 16 vCPUs.", "r²SCAN single point, 17 runs: from 9 s (20 atoms, 140 k-points, light settings) to 2.7 min (80 atoms, 36 k-points, spin-polarised, light settings) on 16 vCPUs, summing to 14 min.", "r²SCAN single point with band energies (40 atoms, 140 k-points, bands at 126 k-points, spin-polarised): 2.0 min on 16 vCPUs (AMD EPYC).", "r²SCAN single point with density of states (40 atoms, 30 k-points, 240-point k-mesh for the density of states, spin-polarised): 43 s on 16 vCPUs (AMD EPYC).", "r²SCAN+SOC single point with density of states (40 atoms, 30 k-points, 240-point k-mesh for the density of states): 2.4 min on 16 vCPUs (AMD EPYC).", "Together these used 6.3 vCPU-hours."]}}